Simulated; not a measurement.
{"formula": "Pt2InSb", "space_group": "Pbcm", "property": "band gap", "method": {"name": "HSE06, without phonons or spin–orbit coupling, but for the values that name the coupling", "program": "dft", "known_error": "In our tests HSE06 closed several narrow gaps, of up to 0.3 eV, and an optical one of 0.75 eV. A zero can also be false where the real crystal has a lower symmetry."}, "structure": {"cell": {"a": 8.328, "b": 7.141, "c": 5.5}, "sites": [["Pt", "4c", 0.1177, 0.25, 0], ["Pt", "4c", 0.6323, 0.25, 0], ["In", "4d", 0.3795, 0.091, 0.25], ["Sb", "4d", 0.1299, 0.578, 0.25]], "relaxed_in": "r²SCAN", "starting_structure": "a calculated one from the Alexandria database"}, "values": {"band_gap_eV": 0.0, "band_gap_with_spin_orbit_eV": 0.0}, "ground_state": {"method": "r²SCAN", "program": "dft", "energy_above_hull_meV_per_atom": 7, "band_gap_eV": 0.0, "band_gap_with_spin_orbit_eV": 0.0, "magnetic_order": "none"}, "notes_on_the_results": {"notes": ["When HSE06 is made self-consistent with spin–orbit coupling, there is still no gap.", "The remaining notes are on the crystal's structure and ground state.", "The crystal lies 7 meV per atom above another structure of this formula, one from OQMD in space group P-6m2."]}, "run_times": {"this_property": ["HSE06 single point with band energies (16 atoms, 54 k-points, bands at 12 k-points): 1.8 min on 16 vCPUs (Intel Xeon).", "r²SCAN+SOC single point with band energies (16 atoms, 80 k-points, with a search for the band edges over many further k-points): 37 s on 16 vCPUs (AMD EPYC).", "HSE06+SOC single point with band energies (16 atoms, 54 k-points, bands at 4 k-points): 18 min on 8 vCPUs (Intel Xeon).", "Together these used 3.1 vCPU-hours."]}}